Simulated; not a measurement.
{"formula": "MgRh5Al4", "space_group": "P4/mmm", "property": "Bader charges", "method": {"name": "r²SCAN, with Bader's analysis of the density", "program": "our DFT code", "known_error": "In our tests on over 100 crystals, our DFT code's and VASP's mean charges of an element differed by 0.01 e in the median, and by about 0.3 e at most, in perchlorates, where our DFT code's match a calculation with all the electrons."}, "notes": ["A Bader charge is not an oxidation state: in a salt it's usually smaller, and in an alloy it also counts how the atoms share the space.", "Our own script averages the atoms' charges, and gives any maximum of the density on a bond between two like atoms of a non-metal or metalloid to those atoms.", "Electrons between the atoms, as in an electride, count as an atom's unless the density has a maximum there."], "values": {"mean_charges_e": {"Mg": 1.59, "Rh": -1.98, "Al": 2.08}, "mean_basin_volumes_Å3": {"Mg": 5.0, "Rh": 21.9, "Al": 5.1}}, "structure": {"cell": {"a": 2.989, "c": 15.079}, "sites": [["Mg", "1a", 0, 0, 0], ["Rh", "1d", 0.5, 0.5, 0.5], ["Rh", "2h", 0.5, 0.5, 0.1098], ["Rh", "2h", 0.5, 0.5, 0.3041], ["Al", "2g", 0, 0, 0.2011], ["Al", "2g", 0, 0, 0.4005]], "relaxed_in": "r²SCAN", "starting_structure": "a calculated one from the Open Quantum Materials Database"}, "ground_state": {"method": "r²SCAN", "program": "our DFT code", "energy_above_hull_meV_per_atom": 13, "magnetic_order": "none"}, "run_times": {"this_property": ["Our DFT code, r²SCAN single point with Bader charges (10 atoms, 676 k-points): 21 s on 4 vCPUs (AMD EPYC)."]}}